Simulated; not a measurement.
{"formula": "Ti4VFe", "space_group": "C2/m", "property": "magnetocrystalline anisotropy and orbital moments", "method": {"name": "r²SCAN with spin–orbit coupling, in the projected form, by second variation, summed by tetrahedra, without the spins' canting", "program": "dft", "known_error": "On 20 ferromagnetic metals in our tests, given their measured structures and orders, it had the measured easy direction for 16 and the anisotropy constant within a factor of two for 10, but another order can reverse its sign. r²SCAN has no unique form for spins that can tilt. On 60 random magnets with small cells, in the DFT code but with smearing, older PAW data and coarser k-meshes, the spin–orbit part in its multicollinear form, which we trust less, differed from the projected form's by a median of 21%, and had the other sign for 6."}, "notes": ["The anisotropy is for 0 K, and includes the dipolar energy. We haven't tested the orbital moments against measurements.", "An element's sites are numbered as they come in the structure.", "The remaining notes are on the crystal's structure and ground state.", "r²SCAN puts the magnetic metals Cr, Fe and Co too low in energy beside many of their compounds, so one that has been made can seem unstable, most of all where that element is among its competing phases.", "r²SCAN can give a metal moments that are too large, or that the real one lacks, and can choose the wrong order."], "structure": {"cell": {"a": 9.367, "b": 4.312, "c": 5.673, "beta": 126.95}, "sites": [["Ti", "4i", 0.316, 0, 0.6794], ["Ti", "4i", 0.3435, 0, 0.1954], ["V", "2a", 0, 0, 0], ["Fe", "2c", 0, 0, 0.5]], "relaxed_in": "r²SCAN", "starting_structure": "a guess, made by putting other elements into a known structure and scaling its cell"}, "values": {"anisotropy_constant_MJ_per_m3": 0.0095, "anisotropy_energy_meV_per_magnetic_atom": 0.0027, "easy_axis": "[0.35 0 1]", "hard_axis": "[1 0 0.07]", "direction_is_clear_of_the_k_point_error": true, "orbital_moments_μB": {"spins along [0.35 0 1]": {"Ti1": 0.001, "Ti2": -0.004, "V": -0.02, "Fe": 0.025}, "spins along b": {"Ti1": -0.003, "Ti2": -0.002, "V": -0.022, "Fe": 0.028}}}, "ground_state": {"method": "r²SCAN", "program": "dft", "energy_above_hull_meV_per_atom": 77, "magnetic_order": "antiferromagnetic"}, "notes_on_the_results": {"notes": ["In the calculated order, spins are opposed in all of the Fe–V pairs at 2.84 Å. The real crystal's pattern can be another.", "Spin–orbit coupling is added to the collinear state by second variation. In r²SCAN the spin moments within atomic spheres are Ti1 ±0.06, Ti2 ±0.22, V ±1.51, Fe ±1.49 μB. The magnetic atoms are taken to be those of V and Fe.", "The easiest direction is [0.35 0 1]. Spins along b cost 0.0027 meV per magnetic atom more, and along [1 0 0.07], the hardest, 0.0127. The barrier between the first two is K = 0.0095 MJ/m³, to within about 0.0008 from the k-points and how they are summed.", "In meV per magnetic atom, the energy along b less that along [0.35 0 1] is made of +0.0113 from spin–orbit coupling in second variation with smearing, +0.0002 from removing the smearing and −0.0088 from the dipolar fields between the atoms (without a sample's shape). Half the change in each element's spin–orbit energy is Ti +0.0004, V −0.0015, Fe +0.0124. That splits what two elements cause together equally between them, and would add up to the first part if second order were exact.", "Orbital moments are means over a site's atoms, projected on orthogonalised (Löwdin) atomic orbitals, in second variation, and positive where parallel to the atom's spin.", "The dipolar part is summed over the spin density of the run without spin–orbit coupling. It leaves out each atom's field on itself, taking an atom to be all the points that lie nearest to it. With touching spheres as the atoms, it would be −0.0084 meV per magnetic atom, in place of −0.0088.", "In its projected form, r²SCAN sees the spin density only along the direction that is being tested, so a tilt of the spins away from that direction has no exchange field. Symmetry lets the spins cant when they lie along some of these directions. The projected form leaves out the energy of that canting, which can exceed the whole anisotropy, and reverse its sign.", "The finest k-mesh has 2,016 points. The directions' energies are summed on it by tetrahedra, which have no smearing but converge more slowly with the k-mesh. The density, the spin and orbital moments and the elements' shares have a Gaussian smearing of 0.1 eV. The PAW data and the cutoff, of 561 eV, are the defaults of the DFT code."]}, "run_times": {"this_property": ["r²SCAN single point (12 atoms, 252 k-points, spin-polarised): 26 s on 8 vCPUs (Intel Xeon).", "NumPy and SciPy, dipolar sum over the spin density: 4 s on 8 vCPUs (Intel Xeon).", "r²SCAN single point with force-theorem magnetic anisotropy, continued from the converged state (12 atoms, 252 k-points, 2,016-point k-mesh for the non-self-consistent bands, spin-polarised): 6.4 min on 8 vCPUs (Intel Xeon).", "Together these used 55 vCPU-minutes."]}}